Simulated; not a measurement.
{"material": "amorphous Tm₀.₈Y₀.₂O₁.₅ on GaN", "family": "amorphous insulators on GaN and silicon carbide", "design": {"channel": "GaN", "host": "Tm", "guest": "Y", "share": 0.2, "nitrogen": 0}, "what": "one periodic stack of partly crystallised Tm₀.₈Y₀.₂O₁.₅ and GaN(0001), with two interfaces", "formula": "Ga120Tm32Y8H18N120O69", "method": "Quenched from the melt with the learned potential PET-MAD, and partly relaxed in r²SCAN (our DFT code) with the channel's inner planes held. The barriers use this stack's line-up, HSE06 edges for the channel, and dielectric-dependent PBE0 edges for the vibrating glass. The channel is two mirrored halves, whose backs are capped with hydrogen and face each other across a gap.", "check_against_measurements": {"summary": "Barriers for holes were compared with 18 photoemission values from three groups, mostly of simple oxides on GaN. A change of insulator within one group's values was 0.63 eV off, against 1.03 eV for predicting no change, but among the metal oxides alone it was hardly better than predicting no change. Barriers for electrons failed the same check (1.6 eV off, no better than no change), and oxynitrides, the interface's own dipole and the other properties are unchecked.", "properties": {"barrier for holes": {"bar": "missed, with an error in a change of 0.63 eV, where 0.5 was allowed and predicting no change gives 1.03", "least_change_taken_as_resolved": "0.65 eV"}}, "failed": {"barrier for electrons": "an error in a change of 1.63 eV, against a bar of 0.50 and 1.60 for predicting no change"}}, "known_limit": "Against 12 measured cases on GaN and SiC, ten of this method's conduction edges were within about 0.8 eV, as often high as low. MgO's was about 3 eV too low, and that of an oxide of Al and Ti 1.5 eV too high. So a change in the barrier for electrons between insulators was no better than predicting none. Where our DFT code holds a lanthanide's 4f shell in the core, it uses pslibrary's PAW files with an added f projector. That projector was set by agreement with VASP, so a repeat in VASP isn't wholly independent.", "caveats": ["The learned potential treated Tm as Lu. DFT has Tm with its 4f shell in the core, so the edges leave out any 4f levels.", "By our own rule, a cell is partly crystallised if its cations' strongest Bragg peak is over half a perfect crystal's. Glassy ones have 0.15 to 0.4 of it, and some lie between.", "The hybrid's gaps of these glasses can miss those of real films by about 2 eV either way. Silica's is 9.9 eV against a measured 8.9 (Afanas'ev and Stesmans, 2000), and MgO's barriers on GaN are 2.3 eV for holes and 0.1 for electrons, against a measured 1.2 and 2.8 (Supardan and colleagues, 2019)."], "quench_ps": 13.8, "partly_crystallised": true, "strongest_bragg_peak_of_the_cations": 0.559, "barriers_ev": {"electrons": 1.412, "holes": 1.132}, "r2scan_gap_at_one_k_point_ev": 2.109, "largest_force_left_ev_angstrom": 0.083, "structure_from_learned_potential": {"lattice_angstrom": [[9.567, 5.524, 0.0], [-9.567, 5.524, 0.0], [0.0, 0.0, 45.386]], "sites_fractional": [["Ga", 0.0005, 0.4996, 0.6182], ["Ga", 0.1684, 0.8314, 0.6179], ["Ga", 0.9962, 0.0001, 0.6182], ["Ga", 0.1678, 0.3368, 0.6178], ["Ga", 0.3335, 0.6695, 0.6192], ["Ga", 0.3336, 0.1642, 0.6194], ["Ga", 0.4991, 0.5005, 0.6192], ["Ga", 0.6646, 0.8364, 0.6158], ["Ga", 0.5026, 0.0026, 0.6177], ["Ga", 0.6685, 0.3375, 0.6179], ["Ga", 0.8367, 0.67, 0.6186], ["Ga", 0.8326, 0.1681, 0.6186], ["N", 0.1662, 0.6657, 0.6037], ["N", 0.3346, 0.0009, 0.6042], ["N", 0.1678, 0.1677, 0.6052], ["N", 0.3347, 0.5031, 0.6046], ["N", 0.4968, 0.8344, 0.6033], ["N", 0.4977, 0.333, 0.6049], ["N", 0.6668, 0.6668, 0.6047], ["N", 0.8334, 0.0025, 0.6033], ["N", 0.6682, 0.17, 0.604], ["N", 0.8352, 0.5033, 0.604], ["N", 0.0024, 0.8362, 0.6044], ["N", 0.9997, 0.3326, 0.604], ["Ga", 0.1667, 0.6664, 0.561], ["Ga", 0.3335, 0.0003, 0.5611], ["Ga", 0.1671, 0.1667, 0.5615], ["Ga", 0.3338, 0.5008, 0.5613], ["Ga", 0.4988, 0.8332, 0.5606], ["Ga", 0.4995, 0.3331, 0.5614], ["Ga", 0.6667, 0.6661, 0.5612], ["Ga", 0.8339, 0.0009, 0.5606], ["Ga", 0.6671, 0.1671, 0.561], ["Ga", 0.834, 0.5006, 0.5611], ["Ga", 0.0003, 0.8336, 0.5612], ["Ga", 0.9998, 0.3332, 0.561], ["N", 0.0, 0.5, 0.5469], ["N", 0.1667, 0.8333, 0.5469], ["N", 0.0, 0.0, 0.5469], ["N", 0.1667, 0.3333, 0.5469], ["N", 0.3333, 0.6667, 0.5469], ["N", 0.3333, 0.1667, 0.5469], ["N", 0.5, 0.5, 0.5469], ["N", 0.6667, 0.8333, 0.5469], ["N", 0.5, 0.0, 0.5469], ["N", 0.6667, 0.3333, 0.5469], ["N", 0.8333, 0.6667, 0.5469], ["N", 0.8333, 0.1667, 0.5469], ["Ga", 0.0, 0.5, 0.5037], ["Ga", 0.1667, 0.8333, 0.5037], ["Ga", 0.0, 0.0, 0.5037], ["Ga", 0.1667, 0.3333, 0.5037], ["Ga", 0.3333, 0.6667, 0.5037], ["Ga", 0.3333, 0.1667, 0.5037], ["Ga", 0.5, 0.5, 0.5037], ["Ga", 0.6667, 0.8333, 0.5037], ["Ga", 0.5, 0.0, 0.5037], ["Ga", 0.6667, 0.3333, 0.5037], ["Ga", 0.8333, 0.6667, 0.5037], ["Ga", 0.8333, 0.1667, 0.5037], ["N", 0.1667, 0.6667, 0.4896], ["N", 0.3333, 1.0, 0.4896], ["N", 0.1667, 0.1667, 0.4896], ["N", 0.3333, 0.5, 0.4896], ["N", 0.5, 0.8333, 0.4896], ["N", 0.5, 0.3333, 0.4896], ["N", 0.6667, 0.6667, 0.4896], ["N", 0.8333, 1.0, 0.4896], ["N", 0.6667, 0.1667, 0.4896], ["N", 0.8333, 0.5, 0.4896], ["N", 0.0, 0.8333, 0.4896], ["N", 1.0, 0.3333, 0.4896], ["Ga", 0.1667, 0.6667, 0.4465], ["Ga", 0.3333, 1.0, 0.4465], ["Ga", 0.1667, 0.1667, 0.4465], ["Ga", 0.3333, 0.5, 0.4465], ["Ga", 0.5, 0.8333, 0.4465], ["Ga", 0.5, 0.3333, 0.4465], ["Ga", 0.6667, 0.6667, 0.4465], ["Ga", 0.8333, 1.0, 0.4465], ["Ga", 0.6667, 0.1667, 0.4465], ["Ga", 0.8333, 0.5, 0.4465], ["Ga", 0.0, 0.8333, 0.4465], ["Ga", 1.0, 0.3333, 0.4465], ["N", 0.0, 0.5, 0.4324], ["N", 0.1667, 0.8333, 0.4324], ["N", 0.0, 0.0, 0.4324], ["N", 0.1667, 0.3333, 0.4324], ["N", 0.3333, 0.6667, 0.4324], ["N", 0.3333, 0.1667, 0.4324], ["N", 0.5, 0.5, 0.4324], ["N", 0.6667, 0.8333, 0.4324], ["N", 0.5, 0.0, 0.4324], ["N", 0.6667, 0.3333, 0.4324], ["N", 0.8333, 0.6667, 0.4324], ["N", 0.8333, 0.1667, 0.4324], ["Ga", 0.0, 0.5, 0.3893], ["Ga", 0.1667, 0.8333, 0.3893], ["Ga", 0.0, 0.0, 0.3893], ["Ga", 0.1667, 0.3333, 0.3893], ["Ga", 0.3333, 0.6667, 0.3893], ["Ga", 0.3333, 0.1667, 0.3893], ["Ga", 0.5, 0.5, 0.3893], ["Ga", 0.6667, 0.8333, 0.3893], ["Ga", 0.5, 0.0, 0.3893], ["Ga", 0.6667, 0.3333, 0.3893], ["Ga", 0.8333, 0.6667, 0.3893], ["Ga", 0.8333, 0.1667, 0.3893], ["N", 0.1667, 0.6667, 0.3752], ["N", 0.3333, 1.0, 0.3752], ["N", 0.1667, 0.1667, 0.3752], ["N", 0.3333, 0.5, 0.3752], ["N", 0.5, 0.8333, 0.3752], ["N", 0.5, 0.3333, 0.3752], ["N", 0.6667, 0.6667, 0.3752], ["N", 0.8333, 1.0, 0.3752], ["N", 0.6667, 0.1667, 0.3752], ["N", 0.8333, 0.5, 0.3752], ["N", 0.0, 0.8333, 0.3752], ["N", 1.0, 0.3333, 0.3752], ["H", 0.3333, 1.0, 0.3527], ["H", 0.1667, 0.1667, 0.3527], ["H", 0.3333, 0.5, 0.3527], ["H", 0.5, 0.8333, 0.3527], ["H", 0.6667, 0.6667, 0.3527], ["H", 0.6667, 0.1667, 0.3527], ["H", 0.8333, 0.5, 0.3527], ["H", 0.0, 0.8333, 0.3527], ["H", 1.0, 0.3333, 0.3527], ["Ga", 0.9975, 0.5025, 0.9999], ["Ga", 0.1681, 0.8345, 0.0024], ["Ga", 0.0032, 0.0064, 0.999], ["Ga", 0.1676, 0.3329, 0.0003], ["Ga", 0.3272, 0.6632, 0.9969], ["Ga", 0.3353, 0.1677, 0.9998], ["Ga", 0.4988, 0.5007, 0.0003], ["Ga", 0.6663, 0.8396, 0.9981], ["Ga", 0.4953, 0.9963, 0.9999], ["Ga", 0.6669, 0.3377, 0.0009], ["Ga", 0.8346, 0.6687, 0.9999], ["Ga", 0.833, 0.1697, 0.0088], ["N", 0.165, 0.6651, 0.0146], ["N", 0.3345, 0.0025, 0.0153], ["N", 0.1681, 0.1677, 0.0144], ["N", 0.3324, 0.5021, 0.0138], ["N", 0.4965, 0.8299, 0.013], ["N", 0.5007, 0.336, 0.0149], ["N", 0.6677, 0.6717, 0.0127], ["N", 0.8341, 0.0023, 0.0143], ["N", 0.6633, 0.166, 0.0143], ["N", 0.8327, 0.5032, 0.0149], ["N", 0.9988, 0.8368, 0.0138], ["N", 0.0011, 0.3359, 0.0148], ["Ga", 0.1674, 0.6665, 0.0572], ["Ga", 0.3336, 0.0008, 0.0576], ["Ga", 0.1672, 0.1667, 0.0571], ["Ga", 0.3337, 0.5013, 0.0568], ["Ga", 0.499, 0.8319, 0.0563], ["Ga", 0.4996, 0.3337, 0.0574], ["Ga", 0.6669, 0.6672, 0.0565], ["Ga", 0.8335, 0.9978, 0.058], ["Ga", 0.664, 0.1663, 0.0582], ["Ga", 0.8337, 0.5009, 0.0574], ["Ga", 0.9998, 0.8337, 0.057], ["Ga", 0.0026, 0.336, 0.0583], ["N", 0.0, 0.5, 0.0713], ["N", 0.1667, 0.8333, 0.0713], ["N", 0.0, 0.0, 0.0713], ["N", 0.1667, 0.3333, 0.0713], ["N", 0.3333, 0.6667, 0.0713], ["N", 0.3333, 0.1667, 0.0713], ["N", 0.5, 0.5, 0.0713], ["N", 0.6667, 0.8333, 0.0713], ["N", 0.5, 0.0, 0.0713], ["N", 0.6667, 0.3333, 0.0713], ["N", 0.8333, 0.6667, 0.0713], ["N", 0.8333, 0.1667, 0.0713], ["Ga", 0.0, 0.5, 0.1144], ["Ga", 0.1667, 0.8333, 0.1144], ["Ga", 0.0, 0.0, 0.1144], ["Ga", 0.1667, 0.3333, 0.1144], ["Ga", 0.3333, 0.6667, 0.1144], ["Ga", 0.3333, 0.1667, 0.1144], ["Ga", 0.5, 0.5, 0.1144], ["Ga", 0.6667, 0.8333, 0.1144], ["Ga", 0.5, 0.0, 0.1144], ["Ga", 0.6667, 0.3333, 0.1144], ["Ga", 0.8333, 0.6667, 0.1144], ["Ga", 0.8333, 0.1667, 0.1144], ["N", 0.1667, 0.6667, 0.1286], ["N", 0.3333, 1.0, 0.1286], ["N", 0.1667, 0.1667, 0.1286], ["N", 0.3333, 0.5, 0.1286], ["N", 0.5, 0.8333, 0.1286], ["N", 0.5, 0.3333, 0.1286], ["N", 0.6667, 0.6667, 0.1286], ["N", 0.8333, 1.0, 0.1286], ["N", 0.6667, 0.1667, 0.1286], ["N", 0.8333, 0.5, 0.1286], ["N", 0.0, 0.8333, 0.1286], ["N", 1.0, 0.3333, 0.1286], ["Ga", 0.1667, 0.6667, 0.1717], ["Ga", 0.3333, 1.0, 0.1717], ["Ga", 0.1667, 0.1667, 0.1717], ["Ga", 0.3333, 0.5, 0.1717], ["Ga", 0.5, 0.8333, 0.1717], ["Ga", 0.5, 0.3333, 0.1717], ["Ga", 0.6667, 0.6667, 0.1717], ["Ga", 0.8333, 1.0, 0.1717], ["Ga", 0.6667, 0.1667, 0.1717], ["Ga", 0.8333, 0.5, 0.1717], ["Ga", 0.0, 0.8333, 0.1717], ["Ga", 1.0, 0.3333, 0.1717], ["N", 0.0, 0.5, 0.1858], ["N", 0.1667, 0.8333, 0.1858], ["N", 0.0, 0.0, 0.1858], ["N", 0.1667, 0.3333, 0.1858], ["N", 0.3333, 0.6667, 0.1858], ["N", 0.3333, 0.1667, 0.1858], ["N", 0.5, 0.5, 0.1858], ["N", 0.6667, 0.8333, 0.1858], ["N", 0.5, 0.0, 0.1858], ["N", 0.6667, 0.3333, 0.1858], ["N", 0.8333, 0.6667, 0.1858], ["N", 0.8333, 0.1667, 0.1858], ["Ga", 0.0, 0.5, 0.2289], ["Ga", 0.1667, 0.8333, 0.2289], ["Ga", 0.0, 0.0, 0.2289], ["Ga", 0.1667, 0.3333, 0.2289], ["Ga", 0.3333, 0.6667, 0.2289], ["Ga", 0.3333, 0.1667, 0.2289], ["Ga", 0.5, 0.5, 0.2289], ["Ga", 0.6667, 0.8333, 0.2289], ["Ga", 0.5, 0.0, 0.2289], ["Ga", 0.6667, 0.3333, 0.2289], ["Ga", 0.8333, 0.6667, 0.2289], ["Ga", 0.8333, 0.1667, 0.2289], ["N", 0.1667, 0.6667, 0.243], ["N", 0.3333, 1.0, 0.243], ["N", 0.1667, 0.1667, 0.243], ["N", 0.3333, 0.5, 0.243], ["N", 0.5, 0.8333, 0.243], ["N", 0.5, 0.3333, 0.243], ["N", 0.6667, 0.6667, 0.243], ["N", 0.8333, 1.0, 0.243], ["N", 0.6667, 0.1667, 0.243], ["N", 0.8333, 0.5, 0.243], ["N", 0.0, 0.8333, 0.243], ["N", 1.0, 0.3333, 0.243], ["H", 0.3333, 1.0, 0.2655], ["H", 0.1667, 0.1667, 0.2655], ["H", 0.3333, 0.5, 0.2655], ["H", 0.5, 0.8333, 0.2655], ["H", 0.6667, 0.6667, 0.2655], ["H", 0.6667, 0.1667, 0.2655], ["H", 0.8333, 0.5, 0.2655], ["H", 0.0, 0.8333, 0.2655], ["H", 1.0, 0.3333, 0.2655], ["O", 0.1733, 0.8406, 0.9625], ["O", 0.9059, 0.9783, 0.8328], ["Y", 0.0766, 0.6958, 0.8653], ["Tm", 0.4328, 0.3971, 0.8049], ["Tm", 0.8869, 0.3386, 0.7489], ["Tm", 0.3469, 0.8504, 0.686], ["O", 0.8616, 0.8519, 0.9097], ["O", 0.2191, 0.9062, 0.7192], ["Tm", 0.3098, 0.0512, 0.8753], ["Tm", 0.3155, 0.8469, 0.8127], ["Tm", 0.1404, 0.9737, 0.6826], ["O", 0.7852, 0.4218, 0.777], ["O", 0.4829, 0.9911, 0.9597], ["O", 0.2977, 0.4813, 0.9057], ["O", 0.9908, 0.2681, 0.7889], ["O", 0.4498, 0.2616, 0.7183], ["O", 0.1594, 0.8616, 0.9023], ["O", 0.9999, 0.4909, 0.6585], ["O", 0.534, 0.9193, 0.8251], ["Tm", 0.5424, 0.9488, 0.7573], ["Tm", 0.1179, 0.4556, 0.9318], ["O", 0.8843, 0.7495, 0.7828], ["O", 0.6737, 0.3486, 0.6583], ["Tm", 0.3618, 0.5446, 0.8618], ["Tm", 0.0972, 0.218, 0.7529], ["Tm", 0.5496, 0.1916, 0.6874], ["O", 0.5158, 0.0107, 0.6588], ["O", 0.2526, 0.6695, 0.8478], ["O", 0.6949, 0.1438, 0.775], ["O", 0.5581, 0.588, 0.7748], ["O", 0.4987, 0.5048, 0.9596], ["O", 0.6492, 0.4365, 0.8265], ["Tm", 0.7889, 0.8242, 0.8651], ["Tm", 0.3357, 0.3429, 0.9347], ["Tm", 0.8584, 0.5799, 0.8103], ["O", 0.0111, 0.5508, 0.7186], ["O", 0.3011, 0.3439, 0.7667], ["O", 0.3881, 0.7437, 0.7778], ["Tm", 0.1681, 0.527, 0.6874], ["Tm", 0.3178, 0.8337, 0.9343], ["O", 0.3546, 0.1841, 0.96], ["O", 0.0026, 0.015, 0.9585], ["O", 0.1681, 0.3322, 0.9602], ["O", 0.8396, 0.6766, 0.6596], ["O", 0.2001, 0.9203, 0.8386], ["Y", 0.3394, 0.3319, 0.6877], ["Y", 0.5212, 0.1739, 0.9333], ["O", 0.2349, 0.4139, 0.7152], ["O", 0.3881, 0.3702, 0.8516], ["Tm", 0.6836, 0.9929, 0.6863], ["O", 0.7203, 0.9658, 0.8873], ["O", 0.8407, 0.6708, 0.9576], ["O", 0.3626, 0.9661, 0.7732], ["Y", 0.8483, 0.5102, 0.6856], ["Y", 0.8483, 0.0355, 0.9267], ["O", 0.3291, 0.5228, 0.813], ["Tm", 0.0236, 0.8579, 0.9371], ["O", 0.1167, 0.0543, 0.7749], ["O", 0.9604, 0.2561, 0.9104], ["O", 0.3098, 0.6976, 0.7198], ["Y", 0.6625, 0.6772, 0.9347], ["Tm", 0.1597, 0.711, 0.748], ["Y", 0.6685, 0.6855, 0.6807], ["O", 0.4002, 0.2353, 0.9027], ["Tm", 0.7407, 0.754, 0.753], ["O", 0.6924, 0.8873, 0.7795], ["O", 0.1489, 0.1344, 0.7116], ["O", 0.1039, 0.6911, 0.7965], ["Tm", 0.0297, 0.9106, 0.8108], ["Y", 0.8157, 0.0831, 0.8066], ["O", 0.9189, 0.1896, 0.7234], ["O", 0.9782, 0.4845, 0.9604], ["O", 0.9912, 0.0048, 0.6595], ["O", 0.482, 0.2571, 0.7799], ["Tm", 0.5689, 0.3757, 0.8709], ["O", 0.7249, 0.3266, 0.7175], ["O", 0.5323, 0.0104, 0.7137], ["O", 0.2974, 0.6558, 0.9565], ["O", 0.7631, 0.1904, 0.8408], ["O", 0.1707, 0.3448, 0.6592], ["O", 0.3261, 0.6776, 0.6598], ["O", 0.703, 0.2993, 0.8986], ["Tm", 0.592, 0.0275, 0.8654], ["O", 0.183, 0.8368, 0.6585], ["O", 0.496, 0.5011, 0.6606], ["O", 0.911, 0.7315, 0.8464], ["O", 0.958, 0.4854, 0.8393], ["Tm", 0.5335, 0.7332, 0.8078], ["O", 0.1286, 0.5009, 0.7623], ["Tm", 0.6247, 0.4039, 0.746], ["Tm", 0.3365, 0.5485, 0.7526], ["Tm", 0.3049, 0.1004, 0.7513], ["O", 0.6804, 0.5399, 0.9034], ["O", 0.4389, 0.9896, 0.8994], ["Tm", 0.0072, 0.1795, 0.6827], ["O", 0.0004, 0.5346, 0.9011], ["O", 0.676, 0.3358, 0.9609], ["O", 0.6542, 0.8421, 0.6559], ["O", 0.3311, 0.1497, 0.6618], ["O", 0.5753, 0.6892, 0.8522], ["O", 0.6848, 0.84, 0.7159], ["O", 0.8317, 0.1578, 0.6596], ["Tm", 0.885, 0.3332, 0.8758], ["Tm", 0.121, 0.5014, 0.8086], ["O", 0.4938, 0.1549, 0.8484], ["Tm", 0.6274, 0.2411, 0.8082], ["Tm", 0.8206, 0.4838, 0.9308], ["O", 0.6888, 0.8677, 0.9579], ["O", 0.7181, 0.5927, 0.72]]}, "structure_after_r2scan": {"lattice_angstrom": [[9.567, 5.524, 0.0], [-9.567, 5.524, 0.0], [0.0, 0.0, 45.386]], "sites_fractional": [["Ga", 0.0009, 0.4988, 0.6177], ["Ga", 0.1706, 0.8307, 0.6171], ["Ga", 0.9972, 0.0003, 0.6176], ["Ga", 0.1689, 0.336, 0.617], ["Ga", 0.3342, 0.6678, 0.6186], ["Ga", 0.3336, 0.1627, 0.6191], ["Ga", 0.4985, 0.4984, 0.6191], ["Ga", 0.6662, 0.8367, 0.6164], ["Ga", 0.5042, 0.0016, 0.6177], ["Ga", 0.6689, 0.3365, 0.6177], ["Ga", 0.8383, 0.6698, 0.6189], ["Ga", 0.834, 0.1675, 0.6188], ["N", 0.1672, 0.6642, 0.6033], ["N", 0.3367, 0.0007, 0.6038], ["N", 0.1687, 0.1668, 0.6046], ["N", 0.3358, 0.5023, 0.6041], ["N", 0.4985, 0.8336, 0.6033], ["N", 0.4981, 0.3319, 0.6047], ["N", 0.6675, 0.6662, 0.6051], ["N", 0.8339, 0.0019, 0.6032], ["N", 0.6696, 0.1695, 0.604], ["N", 0.8355, 0.503, 0.6039], ["N", 0.0036, 0.8358, 0.6044], ["N", 0.0004, 0.3319, 0.6037], ["Ga", 0.1669, 0.6662, 0.5609], ["Ga", 0.3341, 0.0005, 0.5611], ["Ga", 0.1673, 0.1667, 0.5614], ["Ga", 0.334, 0.5009, 0.5612], ["Ga", 0.4992, 0.8332, 0.5608], ["Ga", 0.4994, 0.333, 0.5615], ["Ga", 0.6668, 0.6662, 0.5616], ["Ga", 0.8336, 0.0008, 0.5607], ["Ga", 0.6673, 0.167, 0.5612], ["Ga", 0.8339, 0.5007, 0.5611], ["Ga", 0.0003, 0.8335, 0.5612], ["Ga", 0.9997, 0.3329, 0.561], ["N", 0.0, 0.5, 0.5469], ["N", 0.1667, 0.8333, 0.5469], ["N", 0.0, 0.0, 0.5469], ["N", 0.1667, 0.3333, 0.5469], ["N", 0.3333, 0.6667, 0.5469], ["N", 0.3333, 0.1667, 0.5469], ["N", 0.5, 0.5, 0.5469], ["N", 0.6667, 0.8333, 0.5469], ["N", 0.5, 0.0, 0.5469], ["N", 0.6667, 0.3333, 0.5469], ["N", 0.8333, 0.6667, 0.5469], ["N", 0.8333, 0.1667, 0.5469], ["Ga", 0.0, 0.5, 0.5037], ["Ga", 0.1667, 0.8333, 0.5037], ["Ga", 0.0, 0.0, 0.5037], ["Ga", 0.1667, 0.3333, 0.5037], ["Ga", 0.3333, 0.6667, 0.5037], ["Ga", 0.3333, 0.1667, 0.5037], ["Ga", 0.5, 0.5, 0.5037], ["Ga", 0.6667, 0.8333, 0.5037], ["Ga", 0.5, 0.0, 0.5037], ["Ga", 0.6667, 0.3333, 0.5037], ["Ga", 0.8333, 0.6667, 0.5037], ["Ga", 0.8333, 0.1667, 0.5037], ["N", 0.1667, 0.6667, 0.4896], ["N", 0.3333, 1.0, 0.4896], ["N", 0.1667, 0.1667, 0.4896], ["N", 0.3333, 0.5, 0.4896], ["N", 0.5, 0.8333, 0.4896], ["N", 0.5, 0.3333, 0.4896], ["N", 0.6667, 0.6667, 0.4896], ["N", 0.8333, 1.0, 0.4896], ["N", 0.6667, 0.1667, 0.4896], ["N", 0.8333, 0.5, 0.4896], ["N", 0.0, 0.8333, 0.4896], ["N", 1.0, 0.3333, 0.4896], ["Ga", 0.1667, 0.6667, 0.4465], ["Ga", 0.3333, 1.0, 0.4465], ["Ga", 0.1667, 0.1667, 0.4465], ["Ga", 0.3333, 0.5, 0.4465], ["Ga", 0.5, 0.8333, 0.4465], ["Ga", 0.5, 0.3333, 0.4465], ["Ga", 0.6667, 0.6667, 0.4465], ["Ga", 0.8333, 1.0, 0.4465], ["Ga", 0.6667, 0.1667, 0.4465], ["Ga", 0.8333, 0.5, 0.4465], ["Ga", 0.0, 0.8333, 0.4465], ["Ga", 1.0, 0.3333, 0.4465], ["N", 0.0, 0.5, 0.4324], ["N", 0.1667, 0.8333, 0.4324], ["N", 0.0, 0.0, 0.4324], ["N", 0.1667, 0.3333, 0.4324], ["N", 0.3333, 0.6667, 0.4324], ["N", 0.3333, 0.1667, 0.4324], ["N", 0.5, 0.5, 0.4324], ["N", 0.6667, 0.8333, 0.4324], ["N", 0.5, 0.0, 0.4324], ["N", 0.6667, 0.3333, 0.4324], ["N", 0.8333, 0.6667, 0.4324], ["N", 0.8333, 0.1667, 0.4324], ["Ga", 0.0, 0.5, 0.3893], ["Ga", 0.1667, 0.8333, 0.3893], ["Ga", 0.0, 0.0, 0.3893], ["Ga", 0.1667, 0.3333, 0.3893], ["Ga", 0.3333, 0.6667, 0.3893], ["Ga", 0.3333, 0.1667, 0.3893], ["Ga", 0.5, 0.5, 0.3893], ["Ga", 0.6667, 0.8333, 0.3893], ["Ga", 0.5, 0.0, 0.3893], ["Ga", 0.6667, 0.3333, 0.3893], ["Ga", 0.8333, 0.6667, 0.3893], ["Ga", 0.8333, 0.1667, 0.3893], ["N", 0.1667, 0.6667, 0.3752], ["N", 0.3333, 1.0, 0.3752], ["N", 0.1667, 0.1667, 0.3752], ["N", 0.3333, 0.5, 0.3752], ["N", 0.5, 0.8333, 0.3752], ["N", 0.5, 0.3333, 0.3752], ["N", 0.6667, 0.6667, 0.3752], ["N", 0.8333, 1.0, 0.3752], ["N", 0.6667, 0.1667, 0.3752], ["N", 0.8333, 0.5, 0.3752], ["N", 0.0, 0.8333, 0.3752], ["N", 1.0, 0.3333, 0.3752], ["H", 0.3333, 1.0, 0.3527], ["H", 0.1667, 0.1667, 0.3527], ["H", 0.3333, 0.5, 0.3527], ["H", 0.5, 0.8333, 0.3527], ["H", 0.6667, 0.6667, 0.3527], ["H", 0.6667, 0.1667, 0.3527], ["H", 0.8333, 0.5, 0.3527], ["H", 0.0, 0.8333, 0.3527], ["H", 1.0, 0.3333, 0.3527], ["Ga", 0.9971, 0.501, 0.9997], ["Ga", 0.1682, 0.833, 0.0026], ["Ga", 0.0033, 0.0055, 0.9987], ["Ga", 0.1672, 0.3313, 0.0002], ["Ga", 0.3264, 0.661, 0.9968], ["Ga", 0.3348, 0.1658, 0.0], ["Ga", 0.4984, 0.4991, 0.0002], ["Ga", 0.666, 0.838, 0.9982], ["Ga", 0.4948, 0.9947, 0.9999], ["Ga", 0.6662, 0.3359, 0.0006], ["Ga", 0.8337, 0.6668, 0.9996], ["Ga", 0.8331, 0.1691, 0.0084], ["N", 0.1647, 0.6634, 0.0146], ["N", 0.3344, 0.0009, 0.0154], ["N", 0.1679, 0.1663, 0.0145], ["N", 0.3323, 0.5005, 0.0138], ["N", 0.4961, 0.8284, 0.013], ["N", 0.5005, 0.3348, 0.0148], ["N", 0.6675, 0.6702, 0.0128], ["N", 0.8341, 0.0014, 0.0141], ["N", 0.6631, 0.1649, 0.0142], ["N", 0.8321, 0.5017, 0.0147], ["N", 0.9984, 0.8353, 0.0136], ["N", 0.0013, 0.3352, 0.0147], ["Ga", 0.1673, 0.6661, 0.057], ["Ga", 0.3336, 0.0007, 0.0576], ["Ga", 0.1672, 0.1665, 0.057], ["Ga", 0.3336, 0.5011, 0.0566], ["Ga", 0.4987, 0.8316, 0.0562], ["Ga", 0.4996, 0.3336, 0.0572], ["Ga", 0.6668, 0.6669, 0.0564], ["Ga", 0.8335, 0.9978, 0.0577], ["Ga", 0.6638, 0.1663, 0.058], ["Ga", 0.8335, 0.5008, 0.0572], ["Ga", 0.9995, 0.8335, 0.0568], ["Ga", 0.0026, 0.3359, 0.058], ["N", 0.0, 0.5, 0.0713], ["N", 0.1667, 0.8333, 0.0713], ["N", 0.0, 0.0, 0.0713], ["N", 0.1667, 0.3333, 0.0713], ["N", 0.3333, 0.6667, 0.0713], ["N", 0.3333, 0.1667, 0.0713], ["N", 0.5, 0.5, 0.0713], ["N", 0.6667, 0.8333, 0.0713], ["N", 0.5, 0.0, 0.0713], ["N", 0.6667, 0.3333, 0.0713], ["N", 0.8333, 0.6667, 0.0713], ["N", 0.8333, 0.1667, 0.0713], ["Ga", 0.0, 0.5, 0.1144], ["Ga", 0.1667, 0.8333, 0.1144], ["Ga", 0.0, 0.0, 0.1144], ["Ga", 0.1667, 0.3333, 0.1144], ["Ga", 0.3333, 0.6667, 0.1144], ["Ga", 0.3333, 0.1667, 0.1144], ["Ga", 0.5, 0.5, 0.1144], ["Ga", 0.6667, 0.8333, 0.1144], ["Ga", 0.5, 0.0, 0.1144], ["Ga", 0.6667, 0.3333, 0.1144], ["Ga", 0.8333, 0.6667, 0.1144], ["Ga", 0.8333, 0.1667, 0.1144], ["N", 0.1667, 0.6667, 0.1286], ["N", 0.3333, 1.0, 0.1286], ["N", 0.1667, 0.1667, 0.1286], ["N", 0.3333, 0.5, 0.1286], ["N", 0.5, 0.8333, 0.1286], ["N", 0.5, 0.3333, 0.1286], ["N", 0.6667, 0.6667, 0.1286], ["N", 0.8333, 1.0, 0.1286], ["N", 0.6667, 0.1667, 0.1286], ["N", 0.8333, 0.5, 0.1286], ["N", 0.0, 0.8333, 0.1286], ["N", 1.0, 0.3333, 0.1286], ["Ga", 0.1667, 0.6667, 0.1717], ["Ga", 0.3333, 1.0, 0.1717], ["Ga", 0.1667, 0.1667, 0.1717], ["Ga", 0.3333, 0.5, 0.1717], ["Ga", 0.5, 0.8333, 0.1717], ["Ga", 0.5, 0.3333, 0.1717], ["Ga", 0.6667, 0.6667, 0.1717], ["Ga", 0.8333, 1.0, 0.1717], ["Ga", 0.6667, 0.1667, 0.1717], ["Ga", 0.8333, 0.5, 0.1717], ["Ga", 0.0, 0.8333, 0.1717], ["Ga", 1.0, 0.3333, 0.1717], ["N", 0.0, 0.5, 0.1858], ["N", 0.1667, 0.8333, 0.1858], ["N", 0.0, 0.0, 0.1858], ["N", 0.1667, 0.3333, 0.1858], ["N", 0.3333, 0.6667, 0.1858], ["N", 0.3333, 0.1667, 0.1858], ["N", 0.5, 0.5, 0.1858], ["N", 0.6667, 0.8333, 0.1858], ["N", 0.5, 0.0, 0.1858], ["N", 0.6667, 0.3333, 0.1858], ["N", 0.8333, 0.6667, 0.1858], ["N", 0.8333, 0.1667, 0.1858], ["Ga", 0.0, 0.5, 0.2289], ["Ga", 0.1667, 0.8333, 0.2289], ["Ga", 0.0, 0.0, 0.2289], ["Ga", 0.1667, 0.3333, 0.2289], ["Ga", 0.3333, 0.6667, 0.2289], ["Ga", 0.3333, 0.1667, 0.2289], ["Ga", 0.5, 0.5, 0.2289], ["Ga", 0.6667, 0.8333, 0.2289], ["Ga", 0.5, 0.0, 0.2289], ["Ga", 0.6667, 0.3333, 0.2289], ["Ga", 0.8333, 0.6667, 0.2289], ["Ga", 0.8333, 0.1667, 0.2289], ["N", 0.1667, 0.6667, 0.243], ["N", 0.3333, 1.0, 0.243], ["N", 0.1667, 0.1667, 0.243], ["N", 0.3333, 0.5, 0.243], ["N", 0.5, 0.8333, 0.243], ["N", 0.5, 0.3333, 0.243], ["N", 0.6667, 0.6667, 0.243], ["N", 0.8333, 1.0, 0.243], ["N", 0.6667, 0.1667, 0.243], ["N", 0.8333, 0.5, 0.243], ["N", 0.0, 0.8333, 0.243], ["N", 1.0, 0.3333, 0.243], ["H", 0.3333, 1.0, 0.2655], ["H", 0.1667, 0.1667, 0.2655], ["H", 0.3333, 0.5, 0.2655], ["H", 0.5, 0.8333, 0.2655], ["H", 0.6667, 0.6667, 0.2655], ["H", 0.6667, 0.1667, 0.2655], ["H", 0.8333, 0.5, 0.2655], ["H", 0.0, 0.8333, 0.2655], ["H", 1.0, 0.3333, 0.2655], ["O", 0.1724, 0.8347, 0.9627], ["O", 0.8891, 0.9533, 0.8326], ["Y", 0.074, 0.6844, 0.8654], ["Tm", 0.4245, 0.378, 0.8041], ["Tm", 0.8831, 0.3269, 0.7481], ["Tm", 0.3504, 0.8438, 0.6858], ["O", 0.8627, 0.8453, 0.9095], ["O", 0.2153, 0.8923, 0.7178], ["Tm", 0.3048, 0.044, 0.8751], ["Tm", 0.3082, 0.8335, 0.8124], ["Tm", 0.1352, 0.9615, 0.6816], ["O", 0.7786, 0.4043, 0.7766], ["O", 0.4823, 0.9868, 0.9596], ["O", 0.2922, 0.4699, 0.9058], ["O", 0.9811, 0.2515, 0.7884], ["O", 0.4461, 0.2511, 0.7177], ["O", 0.157, 0.851, 0.9024], ["O", 0.9989, 0.4911, 0.6578], ["O", 0.5274, 0.9051, 0.8245], ["Tm", 0.5352, 0.9312, 0.7566], ["Tm", 0.1128, 0.4478, 0.9315], ["O", 0.8774, 0.7335, 0.7826], ["O", 0.6719, 0.3469, 0.6579], ["Tm", 0.3506, 0.5248, 0.8612], ["Tm", 0.0877, 0.1999, 0.7528], ["Tm", 0.5483, 0.1851, 0.6867], ["O", 0.519, 0.0075, 0.6585], ["O", 0.2474, 0.6543, 0.847], ["O", 0.6872, 0.126, 0.7748], ["O", 0.5492, 0.5694, 0.7738], ["O", 0.4992, 0.5007, 0.9595], ["O", 0.6405, 0.4213, 0.8256], ["Tm", 0.7787, 0.7985, 0.8655], ["Tm", 0.3337, 0.3364, 0.935], ["Tm", 0.8532, 0.5636, 0.8099], ["O", 0.009, 0.5409, 0.7179], ["O", 0.296, 0.3249, 0.7645], ["O", 0.3765, 0.7243, 0.7778], ["Tm", 0.1657, 0.5207, 0.6864], ["Tm", 0.3162, 0.8279, 0.9343], ["O", 0.3521, 0.1775, 0.9603], ["O", 0.0006, 0.011, 0.9582], ["O", 0.1646, 0.3263, 0.9602], ["O", 0.8424, 0.6771, 0.66], ["O", 0.1937, 0.9065, 0.8388], ["Y", 0.3383, 0.324, 0.6878], ["Y", 0.5181, 0.168, 0.9333], ["O", 0.2117, 0.3897, 0.7144], ["O", 0.3768, 0.3494, 0.851], ["Tm", 0.6945, 0.9951, 0.6883], ["O", 0.7063, 0.9417, 0.8883], ["O", 0.8372, 0.6657, 0.9575], ["O", 0.3494, 0.9439, 0.7716], ["Y", 0.8462, 0.5051, 0.6857], ["Y", 0.8447, 0.0261, 0.926], ["O", 0.319, 0.5015, 0.8117], ["Tm", 0.0222, 0.8524, 0.9373], ["O", 0.1081, 0.0373, 0.7745], ["O", 0.9562, 0.2458, 0.9099], ["O", 0.3081, 0.6843, 0.7193], ["Y", 0.6588, 0.674, 0.9345], ["Tm", 0.1597, 0.7019, 0.748], ["Y", 0.6649, 0.6797, 0.6803], ["O", 0.3986, 0.2296, 0.9028], ["Tm", 0.7325, 0.7379, 0.7531], ["O", 0.6827, 0.8698, 0.7793], ["O", 0.1474, 0.1204, 0.7117], ["O", 0.0965, 0.676, 0.7964], ["Tm", 0.022, 0.8944, 0.8108], ["Y", 0.8069, 0.0657, 0.8065], ["O", 0.9021, 0.165, 0.7226], ["O", 0.9742, 0.4786, 0.9603], ["O", 0.9944, 0.0065, 0.6585], ["O", 0.4751, 0.2385, 0.7792], ["Tm", 0.5652, 0.3685, 0.8704], ["O", 0.7228, 0.3182, 0.7168], ["O", 0.5317, 0.0033, 0.7134], ["O", 0.2956, 0.6483, 0.9564], ["O", 0.757, 0.1743, 0.8411], ["O", 0.175, 0.3445, 0.6581], ["O", 0.3276, 0.6716, 0.659], ["O", 0.698, 0.2953, 0.8985], ["Tm", 0.5847, 0.0108, 0.8653], ["O", 0.1899, 0.8343, 0.6572], ["O", 0.4923, 0.4949, 0.6604], ["O", 0.9067, 0.7151, 0.8461], ["O", 0.9526, 0.472, 0.8392], ["Tm", 0.5239, 0.716, 0.8076], ["O", 0.1202, 0.4847, 0.7617], ["Tm", 0.6188, 0.3917, 0.7458], ["Tm", 0.3265, 0.5301, 0.7522], ["Tm", 0.2975, 0.0867, 0.7503], ["O", 0.6796, 0.5424, 0.902], ["O", 0.4355, 0.9837, 0.8994], ["Tm", 0.0141, 0.1804, 0.6829], ["O", 0.9956, 0.5231, 0.901], ["O", 0.673, 0.3316, 0.9606], ["O", 0.6629, 0.8448, 0.6564], ["O", 0.329, 0.1458, 0.6612], ["O", 0.5641, 0.6663, 0.8518], ["O", 0.6763, 0.8271, 0.7164], ["O", 0.8373, 0.159, 0.6595], ["Tm", 0.8778, 0.322, 0.8756], ["Tm", 0.1132, 0.4844, 0.8081], ["O", 0.4894, 0.1426, 0.8485], ["Tm", 0.6206, 0.2243, 0.8078], ["Tm", 0.8173, 0.4798, 0.9304], ["O", 0.6882, 0.8628, 0.958], ["O", 0.7107, 0.5807, 0.7191]]}, "definitions": "The barrier for holes is the channel's valence edge less the insulator's, and that for electrons is the insulator's conduction edge less the channel's. By our own rule, the glass's valence edge passes over one filled level for every 20 anions, which in oxides usually puts it 0.2 to 0.7 eV under the highest, and with nitrogen can put it further. Its conduction edge passes over up to as many empty levels that are spread over fewer than ten atoms.", "run_times": ["r²SCAN and HSE06 on the channel's crystal in our DFT code (4 atoms): 11 s on 16 vCPUs (Intel Xeon).", "melt, quench and vibrations of the glass with PET-MAD, 6 runs (100 atoms): 1,908 to 2,593 s each on 4 vCPUs (AMD EPYC).", "r²SCAN relaxation of the glass in our DFT code, 6 runs (100 atoms): 196 to 420 s each on 16 vCPUs (AMD EPYC).", "levels of the glass in our DFT code, once with HSE06 and twice with dielectric-dependent PBE0, 6 runs (100 atoms): 284 to 430 s each on 16 vCPUs (AMD EPYC, Intel Xeon).", "melt and quench of the insulator on the channel with PET-MAD, 10 runs (277 atoms): 688 to 2,051 s each on 16 vCPUs (AMD EPYC, Intel Xeon).", "r²SCAN relaxation of the stack in our DFT code, 10 runs (367 atoms): 406 to 1,724 s each on 16 vCPUs (AMD EPYC, Intel Xeon)."]}